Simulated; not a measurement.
{"formula": "Cu2FeInTe4", "space_group": "I-4", "property": "magnetic ordering temperature, exchange couplings and magnons", "method": {"name": "r²SCAN linear response, with a classical Monte Carlo", "program": "The DFT code and UppASD 6.0.2"}, "notes": ["These values belong to the calculated collinear order, which may well not be the real one, and another order would have others.", "The spins are turned slightly, with all the electrons free to relax, and the energy is mapped on E = −Σ J e·e over pairs of unit vectors, so a positive J favours parallel spins.", "The model leaves out anisotropy, which can hold a collinear order against a small gain.", "The Curie–Weiss temperature is much rougher than an ordering temperature, and can have the wrong sign where couplings compete.", "A coupling's neighbours are the number of such pairs that an atom of its first site has, on average.", "With the same couplings, quantum spins S would have mean-field and Curie–Weiss temperatures (S + 1)/S times as large as these classical ones.", "The values leave out spin–orbit coupling.", "The remaining notes are on the crystal's structure and ground state.", "r²SCAN+rVV10 can choose the wrong magnetic order, or give one to a crystal that really has none."], "caution": "Some of these results are doubtful; see the notes after them.", "structure": {"cell": {"a": 6.065, "c": 12.129}, "sites": [["Cu", "2a", 0, 0, 0], ["Cu", "2c", 0, 0.5, 0.25], ["Fe", "2b", 0, 0, 0.5], ["In", "2d", 0, 0.5, 0.75], ["Te", "8g", 0.2345, 0.2702, 0.382]], "relaxed_in": "r²SCAN+rVV10", "starting_structure": "a calculated one from the Alexandria database"}, "values": {"neel_temperature_K": null, "mean_field_temperature_K": null, "curie_weiss_temperature_K": -472, "model_keeps_the_order": false, "magnon_bandwidth_meV": null, "mean_spins_with_what_they_induce_μB": {"Fe": 4.53}, "chief_couplings": [{"pair": "Fe–Fe", "distance_Å": 6.07, "neighbours": 2, "spins": "opposed", "J_meV": -2.5}, {"pair": "Fe–Fe", "distance_Å": 6.07, "neighbours": 2, "spins": "parallel", "J_meV": -1.2}, {"pair": "Fe–Fe", "distance_Å": 7.43, "neighbours": 8, "spins": "half opposed", "J_meV": -8.6}, {"pair": "Fe–Fe", "distance_Å": 8.58, "neighbours": 4, "spins": "opposed", "J_meV": -11.5}, {"pair": "Fe–Fe", "distance_Å": 11.35, "neighbours": 16, "spins": "half opposed", "J_meV": {"from": -1.6, "to": -0.8}}]}, "ground_state": {"method": "r²SCAN+rVV10", "program": "dft", "energy_above_hull_meV_per_atom": 56, "magnetic_order": "antiferromagnetic"}, "notes_on_the_results": {"notes": ["In this calculation it is an insulator, with a gap of 0.13 eV. That is judged on a k-mesh, between whose points so narrow a gap may close. The moment on Te (0.13 μB) counts as induced, and not as a spin. Induced moments are by Hirshfeld's partitioning.", "All of one atom's couplings add up to: Fe +34.6 meV. In such a sum each counts as positive where it favours this order. The model fades them out between 7 and 14 Å, and each sum is of the faded ones, though the chief couplings are given whole. Pairs that the crystal's symmetry relates have different couplings in this order, which no Heisenberg model on a rigid lattice would give. The couplings are therefore averaged, and then add up to: Fe +40.4 meV. In the model, parallel spins lie 81 meV per spin above this order, with the structure held.", "Cooled in UppASD, the model ends in a spiral or canted state, 5.7 meV per spin below this order. That gain is 22.1% of the cooled state's energy. In that state the Fe–Fe pairs at 7.43 Å that are parallel in this order have a mean cosine of −0.38, and the Fe–Fe pairs at 7.43 Å that are opposed in this order have a mean cosine of −0.40. That is for the averaged couplings. With those that were calculated, a small turn lowers this order's energy markedly, so a canted state or another order may lie lower.", "In a classical Monte Carlo (UppASD) the cooled state orders at 112 K, against 197 K in mean field. Since that state isn't the collinear order that was calculated, neither of its temperatures is given as a value. Couplings from small turns may not hold so far from the calculated order, so they suggest only that turning some spins would lower it.", "The response is on a k-mesh of 80 points, with a smearing of 0.05 eV. The DFT code warned that this smearing is too wide for a gap on that mesh, so the couplings may be far from those at 0 K. The DFT code warned that this mesh is coarse for partly filled bands, so the couplings may be far off.", "For Cr, Mn, Fe and Ni, r²SCAN's couplings are usually too strong (judging by Alaei et al., arXiv:2504.15764). Classical spins order too low, which partly hides that in the temperature.", "The remaining notes are on the crystal's structure and ground state.", "Calculated moments can open a gap as narrow as this crystal's in one that is really a metal, as r²SCAN's do in TaSe₂, though a real gap may also be wider."]}, "run_times": {"this_property": ["r²SCAN single point (16 atoms, 40 k-points, spin-polarised, light settings): 29 s on 16 vCPUs (Intel Xeon).", "r²SCAN single point with exchange couplings (16 atoms, 80 k-points, spin-polarised): 23 min on 16 vCPUs (Intel Xeon).", "UppASD, classical Heisenberg Monte Carlo temperature scan with the model's ground state (2 spins and 54 couplings per cell, supercells of some thousands of spins): 6.7 min on 2 vCPUs (AMD EPYC).", "Together these used 6.6 vCPU-hours."]}}